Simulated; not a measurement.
{"material": "GaN with Lu on 8.33% of the cation sites, as a (0001) film at +3% biaxial strain", "wanted": "its permittivity, stiffness and piezoelectric constants", "series": ["GaN with 4 X on cation sites, in a cell of 48 formula units, as a film at +3% strain: the element X changes", "GaN with 4 Lu on cation sites, in a cell of 48 formula units, as a film: the strain changes", "GaN with n Lu on cation sites, in a cell of 48 formula units, as a film at +3% strain: the number n changes"], "method": "Plane-wave PAW DFT in our DFT code, at 0 K, in a neutral periodic cell of 48 formula units, Ga44Lu4N48, with a smooth cutoff centred at 570 eV (510 in HSE06). Structures were searched with the learned potential PET-MAD, and relaxed on the forces of r²SCAN+rVV10. The cations are in one fixed quasi-random arrangement. The film is a bulk cell with no surfaces, whose plane is held at this strain from the same composition's stress-free wurtzite phase (positive is tensile). Its height is free. Values in r²SCAN, PBEsol and LDA are each relaxed again in that functional, on its own lattice. Gaps are between the last filled and the first empty level on four k-points that include Γ, after a search for lower electronic states, and HSE06's are on the r²SCAN+rVV10 structures. Optical permittivities and Born charges are by perturbation theory, on k-points that our DFT code refines. The ions' harmonic response, the stiffness and the Berry phases are by finite differences on a shifted 2×2×2 k-mesh.", "definitions": "Permittivities are relative and at fixed strain, stiffnesses are at fixed field, and piezoelectric constants are the proper ones. All are those of one domain, with no part from moving walls, hopping defects or a change of phase. Axis 3 is c, from a cation to the anion that it bonds along c, and the tensors are averaged about it. d33f = e33/C33 and e31f = e31 − e33·C13/C33 are a clamped film's, kt² = e33²/(e33² + ε₀·ε33·C33), and the sound speed is the longitudinal one at open circuit. Stiffnesses are the slopes of the stress in the strained state, and C13 is that of σ3. The effective polar frequency is that at which one vibration with all the Born charges' strength would give the ions' part of the permittivity. The shifts are means along axis 3, for a field or a strain along it, and linearity is tested only there. Coordinations are Hoppe's effective ones.", "known_errors": ["Mean errors of r²SCAN+rVV10 against measurements at room temperature, with marks that were set beforehand: undoped wurtzites' stiffness, 5% on 15 values (mark 10%); undoped wurtzites' piezoelectric constants, 17% on 6 values (mark 20%); undoped wurtzites' static permittivity, 8% on 5 values (mark 15%); d33 in wurtzite alloys other than AlScN, 57% on 4 values (mark 30%), which misses; their gain in d33, 37% on 6 changes with doping (mark 50%); wurtzites' optical permittivity, 12% on 11 values (mark 10%) and 37% on 5 changes with doping (mark 50%), which misses.", "For GaN alone, the sizes were off by these amounts: static permittivity +0 to +1% (2 values); stiffness −2 to +5% (5 values); optical permittivity +1% (1 value).", "Most alloys' measured values are films' or resonators', and laboratories differ by up to about half, so that error may not all be the method's. Strained films, GaN's piezoelectric constants and hosts other than AlN, GaN and ZnO weren't checked against measurements.", "Against denser k-meshes, in three alloys, the semilocal permittivities, stiffnesses and e33 moved by 0.2% at most, and the shears' e by under 2%.", "In 8 polar cells VASP, along our DFT code's patterns of shifts, differed on average by 12.6% in the ions' part of ε33, 1.2% in e33 and 0.3% in C33.", "In 12 nitride alloys, the standard deviation between two or three quasi-random arrangements was 0 to 8% in e33, 1 to 12% in d33f and 0 to 5% in ε33."], "phases": {"wurtzite": {"static_permittivity_33": {"r²SCAN+rVV10": 11.9, "r²SCAN": 11.95, "PBEsol": 12.68, "LDA": 12.17}, "static_permittivity_11": {"r²SCAN+rVV10": 10.83, "r²SCAN": 10.94, "PBEsol": 11.47, "LDA": 11.0}, "optical_permittivity_33": {"r²SCAN+rVV10": 5.76, "r²SCAN": 5.75, "PBEsol": 6.34, "LDA": 6.1}, "optical_permittivity_11": {"r²SCAN+rVV10": 5.78, "r²SCAN": 5.77, "PBEsol": 6.3, "LDA": 6.1}, "e33_C_per_m2": {"r²SCAN+rVV10": 1.55, "r²SCAN": 1.48, "PBEsol": 1.53, "LDA": 1.6}, "e31_C_per_m2": {"r²SCAN+rVV10": -0.25, "r²SCAN": -0.2, "PBEsol": -0.23, "LDA": -0.27}, "e15_C_per_m2": {"r²SCAN+rVV10": -0.13, "r²SCAN": -0.1, "PBEsol": -0.12, "LDA": -0.15}, "d33f_pm_per_V": {"r²SCAN+rVV10": 5.38, "r²SCAN": 5.16, "PBEsol": 5.62, "LDA": 5.51}, "e31f_C_per_m2": {"r²SCAN+rVV10": -0.76, "r²SCAN": -0.68, "PBEsol": -0.74, "LDA": -0.81}, "thickness_coupling_kt2_percent": {"r²SCAN+rVV10": 7.3, "r²SCAN": 6.7, "PBEsol": 7.1, "LDA": 7.6}, "C33_GPa": {"r²SCAN+rVV10": 289, "r²SCAN": 287, "PBEsol": 272, "LDA": 290}, "C11_GPa": {"r²SCAN+rVV10": 285, "r²SCAN": 282, "PBEsol": 269, "LDA": 288}, "C12_GPa": {"r²SCAN+rVV10": 98, "r²SCAN": 94, "PBEsol": 91, "LDA": 100}, "C13_GPa": {"r²SCAN+rVV10": 95, "r²SCAN": 92, "PBEsol": 90, "LDA": 98}, "C44_GPa": {"r²SCAN+rVV10": 95, "r²SCAN": 95, "PBEsol": 89, "LDA": 94}, "sound_speed_along_c_km_per_s": {"r²SCAN+rVV10": 7.03, "r²SCAN": 7.0, "PBEsol": 6.82, "LDA": 6.97}, "gap_eV": {"r²SCAN+rVV10": 1.95, "r²SCAN": 1.95, "PBEsol": 1.51, "LDA": 1.74, "HSE06": 2.8}, "lattice_constants_A": {"r²SCAN+rVV10": [3.318, 5.105], "r²SCAN": [3.325, 5.119], "PBEsol": [3.322, 5.115], "LDA": [3.291, 5.068]}, "what_explains_them_in_r²SCAN+rVV10": {"c_over_a": 1.539, "mean_u": 0.3876, "least_and_most_buckling_of_a_column_A": [0.45, 0.61], "volume_per_cation_site_A3": 24.33, "density_g_per_cm3": 6.312, "by_element": {"Ga": {"coordination": 4.0, "bond_A": 1.978, "bader_charge_e": 1.64, "born_charge_11_33_e": [2.7, 2.8], "shift_against_N_pm_per_MV_per_cm": 0.27, "shift_against_N_pm_per_percent_of_strain": 1.02}, "Lu": {"coordination": 4.0, "bond_A": 2.181, "bader_charge_e": 1.98, "born_charge_11_33_e": [2.77, 3.38], "shift_against_N_pm_per_MV_per_cm": 0.5, "shift_against_N_pm_per_percent_of_strain": 3.06}, "N": {"coordination": 3.9, "bond_A": 1.987, "bader_charge_e": -1.67, "born_charge_11_33_e": [-2.71, -2.85]}}, "mean_stress_in_the_plane_GPa": 10.7, "effective_polar_frequency_11_33_per_cm": [499, 476], "ions'_part_of_the_permittivity_33": {"linear": 6.14, "between fields of ±1 MV/cm": 6.15}, "with_the_ions_clamped": {"e33_C_per_m2": -0.73, "C33_GPa": 392}, "ions'_part_of_e33_C_per_m2": {"linear": 2.28, "between strains of ±0.5%": 2.28}}}}, "changes": {"from": "GaN with Lu on 8.33% of the cation sites, as a (0001) film at 0% biaxial strain", "the wurtzite phase's static permittivity along c": {"r²SCAN+rVV10": 0.79, "r²SCAN": 0.75, "PBEsol": 0.92, "LDA": 0.89, "methods_agree_on_the_sign": "yes"}, "the wurtzite phase's e33, in C/m²": {"r²SCAN+rVV10": 0.52, "r²SCAN": 0.51, "PBEsol": 0.55, "LDA": 0.55, "methods_agree_on_the_sign": "yes"}, "the wurtzite phase's d33 with its plane clamped, in pm/V": {"r²SCAN+rVV10": 2.35, "r²SCAN": 2.31, "PBEsol": 2.58, "LDA": 2.48, "methods_agree_on_the_sign": "yes"}, "the wurtzite phase's thickness coupling kt², in %": {"r²SCAN+rVV10": 4.2, "r²SCAN": 4.0, "PBEsol": 4.3, "LDA": 4.5, "methods_agree_on_the_sign": "yes"}, "the wurtzite phase's C33, in GPa": {"r²SCAN+rVV10": -53, "r²SCAN": -52, "PBEsol": -52, "LDA": -56, "methods_agree_on_the_sign": "yes"}}, "r²SCAN+rVV10_structure_of_the_wurtzite_phase": {"cell_A": [[9.953, 0.0, 0.0], [0.0, 11.493, 0.0], [0.0, 0.0, 10.21]], "fractional_positions": {"Ga": "0.9996 0.0019 0.0002; 0.1655 0.2503 0.9990; 0.0009 0.1663 0.2515; 0.1575 0.4141 0.2481; 0.9945 0.9995 0.5017; 0.1608 0.2518 0.5019; 0.9999 0.1672 0.7503; 0.1641 0.4191 0.7525; 0.9988 0.5004 0.0004; 0.1649 0.7497 0.9998; 0.0026 0.6674 0.2516; 0.1589 0.9153 0.2480; 0.9940 0.4981 0.5016; 0.1595 0.7535 0.5020; 0.0001 0.6660 0.7500; 0.1643 0.9169 0.7543; 0.3322 0.0004 0.0045; 0.5002 0.2477 0.0028; 0.3304 0.1724 0.2490; 0.5067 0.4080 0.2530; 0.5057 0.2447 0.4993; 0.3317 0.1612 0.7529; 0.3323 0.5007 0.0090; 0.4949 0.7531 0.9965; 0.3291 0.6785 0.2497; 0.5027 0.9191 0.2484; 0.5058 0.7529 0.5045; 0.3283 0.6690 0.7509; 0.5002 0.9172 0.7529; 0.6681 0.0000 0.0002; 0.8343 0.2486 0.0007; 0.6693 0.1639 0.2505; 0.8355 0.4104 0.2511; 0.6734 0.9977 0.5010; 0.8336 0.2486 0.5010; 0.6687 0.1606 0.7509; 0.8384 0.4164 0.7517; 0.6678 0.4938 0.0007; 0.8399 0.7535 0.9991; 0.8381 0.9200 0.2509; 0.6771 0.5006 0.5027; 0.8341 0.7503 0.5030; 0.6719 0.6697 0.7545; 0.8355 0.9172 0.7512", "Lu": "0.3322 0.9997 0.4879; 0.4999 0.4149 0.7416; 0.3285 0.5041 0.4773; 0.6672 0.6670 0.2379", "N": "0.0001 0.0039 0.1909; 0.1641 0.2507 0.1899; 0.9984 0.1642 0.4439; 0.1445 0.4095 0.4372; 0.0000 0.0014 0.6942; 0.1669 0.2506 0.6951; 0.0001 0.1670 0.9418; 0.1667 0.4177 0.9464; 0.9965 0.5012 0.1914; 0.1634 0.7505 0.1904; 0.9981 0.6637 0.4443; 0.1460 0.9115 0.4376; 0.0000 0.4998 0.6939; 0.1632 0.7529 0.6944; 0.0006 0.6658 0.9412; 0.1657 0.9169 0.9468; 0.3305 0.0025 0.2016; 0.5009 0.2449 0.1941; 0.3312 0.1850 0.4386; 0.5187 0.4097 0.4492; 0.3306 0.9962 0.7010; 0.5006 0.2301 0.6898; 0.3324 0.1662 0.9458; 0.4968 0.4156 0.9543; 0.3333 0.5011 0.2079; 0.4849 0.7602 0.1852; 0.3326 0.6911 0.4399; 0.5194 0.9117 0.4387; 0.3181 0.5084 0.6904; 0.5008 0.7498 0.6980; 0.3311 0.6661 0.9441; 0.4998 0.9194 0.9445; 0.6695 0.9995 0.1912; 0.8356 0.2463 0.1928; 0.6707 0.1625 0.4420; 0.8342 0.4136 0.4426; 0.6693 0.9962 0.6937; 0.8328 0.2494 0.6933; 0.6674 0.1662 0.9434; 0.8349 0.4144 0.9430; 0.6694 0.4823 0.1905; 0.8508 0.7596 0.1890; 0.6687 0.6657 0.4507; 0.8345 0.9152 0.4430; 0.6841 0.5081 0.6941; 0.8362 0.7525 0.6956; 0.6678 0.6668 0.9520; 0.8345 0.9184 0.9422"}}, "run_times": ["one phase's search with PET-MAD, and its r²SCAN+rVV10 relaxations in our DFT code (96 atoms): 175 s on 4 vCPUs (AMD EPYC).", "one phase's search with PET-MAD, and its r²SCAN+rVV10 relaxations in our DFT code (96 atoms): 116 s on 8 vCPUs (AMD EPYC).", "one phase's r²SCAN+rVV10 relaxations in our DFT code as a clamped film, with starts and steps from PET-MAD (96 atoms): 176 s on 8 vCPUs (Intel Xeon).", "r²SCAN+rVV10 relaxations and responses to fields and strains, for 1 phase, in our DFT code (96 atoms): 8,981 s on 16 vCPUs (AMD EPYC 9755).", "the phases relaxed again in r²SCAN, in our DFT code, with steps from PET-MAD (96 atoms): 227 s on 8 vCPUs (Intel Xeon).", "r²SCAN relaxations and responses to fields and strains, for 1 phase, in our DFT code (96 atoms): 2,817 s on 16 vCPUs (AMD EPYC 9R45).", "the phases relaxed again in PBEsol, in our DFT code, with steps from PET-MAD (96 atoms): 58 s on 8 vCPUs (AMD EPYC).", "PBEsol relaxations and responses to fields and strains, for 1 phase, in our DFT code (96 atoms): 2,868 s on 16 vCPUs (AMD EPYC).", "the phases relaxed again in LDA, in our DFT code, with steps from PET-MAD (96 atoms): 140 s on 8 vCPUs (AMD EPYC).", "LDA relaxations and responses to fields and strains, for 1 phase, in our DFT code (96 atoms): 2,522 s on 16 vCPUs (AMD EPYC).", "HSE06 single points in our DFT code, with a search for lower electronic states (96 atoms): 237 s on 16 vCPUs (AMD EPYC)."]}